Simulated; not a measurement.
{"formula": "RhAs2", "space_group": "Pnnm", "property": "Bader charges", "method": {"name": "r²SCAN, with Bader's analysis of the density", "program": "our DFT code", "known_error": "In our tests on over 100 crystals, our DFT code's and VASP's mean charges of an element differed by 0.01 e in the median, and by about 0.3 e at most, in perchlorates, where our DFT code's match a calculation with all the electrons."}, "notes": ["A Bader charge is not an oxidation state: in a salt it's usually smaller, and in an alloy it also counts how the atoms share the space.", "Our own script averages the atoms' charges, and gives any maximum of the density on a bond between two like atoms of a non-metal or metalloid to those atoms.", "Electrons between the atoms, as in an electride, count as an atom's unless the density has a maximum there."], "caution": "The crystal's structure or ground state is in some doubt; see the notes after the results.", "values": {"mean_charges_e": {"Rh": -0.13, "As": 0.06}, "mean_basin_volumes_Å3": {"Rh": 16.3, "As": 18.2}}, "structure": {"cell": {"a": 5.19, "b": 6.111, "c": 3.324}, "sites": [["Rh", "2a", 0, 0, 0], ["As", "4g", 0.1813, 0.3704, 0]], "relaxed_in": "r²SCAN", "starting_structure": "a calculated one from the Alexandria database"}, "ground_state": {"method": "r²SCAN", "program": "our DFT code", "energy_above_hull_meV_per_atom": 44, "magnetic_order": "none"}, "notes_on_the_results": {"notes": ["The remaining notes are on the crystal's structure and ground state.", "The crystal lies 44 meV per atom above another structure of this formula, one from the Materials Project in space group P2_1/c."]}, "run_times": {"this_property": ["Our DFT code, r²SCAN single point with Bader charges (6 atoms, 792 k-points): 19 s on 4 vCPUs (AMD EPYC)."]}}